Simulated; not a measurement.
{"formula": "Ni5Te", "space_group": "P-62m", "property": "magnetic ground state among collinear orders", "method": {"name": "r²SCAN", "program": "dft", "known_error": "On metals of V to Ni other than oxides and halides in our tests, it told rightly whether a magnet has a net moment or is an antiferromagnet in 82 of 96, made strong magnets' net moments 14% too large on average, and gave moments to 13 of 22 that have no magnetic order. Its competing phases and elements may have used any of our builds. Put on one zero, their energies agreed within 0.13 meV per atom in nine of ten, but about one magnetic run in fifty ended in another state."}, "notes": ["The moments are spins alone, and a site's is that within a sphere whose radius is about 0.4 of its atom's shortest bond.", "A label such as Ni2 counts that element's sites, in the structure's order.", "The values with spin–orbit coupling rest on a further run, with no atom moved and the spins started along c. All the others leave it out.", "Plain r²SCAN's moments in the antiferromagnetic metals that we tested were about right where the measured ones are large, but 1 to 2 μB too high where those are about 2 μB or less. Plain r²SCAN also gives moments, small or large, to many metals that have no magnetic order."], "caution": "Some of these results are doubtful; see the notes after them.", "values": {"magnetic_order": "antiferromagnetic", "kind_of_order_is_decided_in_this_method": false, "net_moment_μB_per_formula_unit": 0.0, "site_moments_μB": {"Ni2": [0.42, -0.42]}, "with_spin_orbit": {"sizes_of_spin_moments_μB": {"Ni": {"from": 0.0, "to": 0.43}}}, "without_it_on_the_same_k_points": {"sizes_of_spin_moments_μB": {"Ni": {"from": 0.0, "to": 0.43}}}, "list_of_orders": [{"order": "the ground state's order (spins opposed in none of the Ni2–Ni2 pairs at 2.51 Å, all at 4.20 Å, none at 4.43 Å and all at 4.97 Å)", "energy_meV_per_magnetic_atom": -1.7}, {"order": "parallel spins", "energy_meV_per_magnetic_atom": 0}, {"order": "spins opposed in 2/3 of the Ni2–Ni2 pairs at 2.51 Å, none at 4.20 Å, 2/3 at 4.43 Å and 2/3 at 4.97 Å (0.2 μB on only 1/3 of the Ni)", "energy_meV_per_magnetic_atom": 6.7}, {"order": "spins opposed in all of the Ni2–Ni2 pairs at 4.20 Å and 2/3 at 4.43 Å (0.3 μB on only 1/3 of the Ni)", "energy_meV_per_magnetic_atom": 6.7}]}, "structure": {"cell": {"a": 4.435, "c": 4.198}, "sites": [["Ni", "2c", "1/3", "2/3", 0], ["Ni", "3g", 0.3464, 0, 0.5], ["Te", "1a", 0, 0, 0]], "relaxed_in": "r²SCAN", "starting_structure": "a calculated one from the Alexandria database"}, "ground_state": {"method": "r²SCAN", "program": "dft", "energy_above_hull_meV_per_atom": 152}, "notes_on_the_results": {"notes": ["By their coarse meshes of k-points, the list's energies can be several meV off.", "The magnetic order is undecided, since the lowest states are too close to rank with confidence. One of them has a net moment of 1.2 μB per formula unit, and the values are for another. Spins are parallel out to 2.66 Å, and opposed in all of the Ni2–Ni2 pairs at 4.20 Å and in none at 4.43 Å. The spins form alternating (001) layers, 4.2 Å apart. The pairs that Te bridges at over 140° are Ni–Te–Ni at 4.97 Å (146°), all opposed. DFT often gives a metal weak moments that the real one lacks, so this one's may not be real.", "This is the lowest state found from ten collinear starts. The list's distances and energies, per magnetic atom, are from rougher runs with fewer k-points, on the structure relaxed from parallel spins. With the full k-points, and relaxed only where that promised a gain, this state lies 2.5 meV per magnetic atom below parallel spins. Relaxing this order promised next to no gain, so its structure is the one to which the parallel start relaxed. The list leaves out the state without moments, which lies at +7.7. The atoms that count as magnetic here are 3/5 of the Ni."]}}